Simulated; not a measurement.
{"formula": "TlErSnCl6", "space_group": "P312", "property": "effective masses", "method": {"name": "r²SCAN+rVV10 without spin–orbit coupling or phonons, as the bare bands' conductivity masses, averaged over each edge's carriers at 300 K", "program": "Our DFT code and BoltzTraP2 26.3.1"}, "notes": ["A carrier's mass is the harmonic mean over directions.", "The distance to the next band is the least at one k-point, among the states within 0.1 eV of the edge.", "Spin–orbit coupling on its heavy atoms can change the masses markedly.", "Real 4f levels, which are left out, can lie within the gap, and then take the place of a band edge.", "The remaining notes are on the crystal's structure and ground state.", "Er is calculated as trivalent, with its 4f electrons held in the core, so their moment and levels are left out. Its PAW file is pslibrary's, regenerated with an added f projector that was set by agreement with VASP.", "The gap in r²SCAN+rVV10 is usually too narrow, but the 4f levels that are left out, above all Pr's and Tb's, can really lie inside a wide gap, and make the real one narrower still.", "With spin–orbit coupling a gap in r²SCAN+rVV10 is usually too narrow, so it needn't be nearer the real one than the gap without.", "The ground state's values with spin–orbit coupling are our DFT code's without it, plus the changes that VASP finds in r²SCAN, since our DFT code can't add it with our PAW files that hold 4f electrons in the core."], "caution": "Some of these results are doubtful; see the notes after them.", "values": {"electron_mass_mₑ": 1.6, "electron_masses_by_direction_mₑ": {"in the ab plane": 1.6, "along c": 1.6}, "electron_density_of_states_mass_mₑ": 2.9, "effective_density_of_conduction_states_at_300_K_per_cm3": 1.2e+20, "conduction_bottom_at": "Γ", "distance_to_the_next_conduction_band_eV": 0.11, "hole_mass_mₑ": 4.1, "hole_masses_by_direction_mₑ": {"in the ab plane": 3.9, "along c": 4.4}, "hole_density_of_states_mass_mₑ": 3.7, "effective_density_of_valence_states_at_300_K_per_cm3": 1.8e+20, "valence_top_at": "Γ", "distance_to_the_next_valence_band_eV": 0.8}, "structure": {"cell": {"a": 7.168, "c": 6.413}, "sites": [["Tl", "1a", 0, 0, 0], ["Er", "1d", "1/3", "2/3", 0.5], ["Sn", "1f", "2/3", "1/3", 0.5], ["Cl", "6l", 0.0229, 0.3825, 0.2657]], "relaxed_in": "r²SCAN+rVV10", "starting_structure": "a calculated one from the Alexandria database"}, "ground_state": {"method": "r²SCAN+rVV10", "program": "our DFT code", "energy_above_hull_meV_per_atom": 46, "magnetic_order_without_4f_moments": "none"}, "notes_on_the_results": {"notes": ["The remaining notes are on the crystal's structure and ground state.", "The ground state's band edges weren't searched for again with spin–orbit coupling, so its gap with that may be too wide."], "on_the_method": {"known_error": "We have no test on bands as narrow as its holes', whose masses depend strongly on the functional, and whose real carriers often hop as small polarons."}}, "run_times": {"this_property": ["Our DFT code, r²SCAN+rVV10 single point with band energies (9 atoms, 4×4×4 k-mesh, bands at 37 k-points): 13 s on 4 vCPUs (Intel Xeon).", "Our DFT code, r²SCAN+rVV10 single point with band energies, 4 runs (9 atoms, 4×4×4 k-mesh): from 9 s (bands at 160 k-points) to 22 s (bands at 320 k-points) on 16 vCPUs (Intel Xeon), summing to 71 s.", "BoltzTraP2, band interpolation and Boltzmann transport (9 atoms, 4 bands, 243 irreducible k-points): 4 s on 4 vCPUs (AMD EPYC).", "Together these used 20 vCPU-minutes."]}}